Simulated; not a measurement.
{"formula": "C12H8Br2CoN4", "space_group": "Pnnm", "property": "magnetic ground state among collinear orders", "method": {"name": "r²SCAN+rVV10", "program": "dft", "known_error": "On insulators without a U in our tests, it told rightly whether a magnet has a net moment or is an antiferromagnet in 124 of 135, missed measured ordered moments by 0.4 μB on average, and gave an order to 9 of 22 that really have none. Its competing phases and elements may have used any of our builds. Put on one zero, their energies agreed within 0.13 meV per atom in nine of ten, but about one magnetic run in fifty ended in another state."}, "notes": ["The moments are spins alone, and a site's is that within a sphere whose radius is about 0.4 of its atom's shortest bond.", "Without a U, the gap in r²SCAN+rVV10 of a compound with moments on an open d shell can be several times too narrow."], "caution": "Some of these results are doubtful; see the notes after them.", "structure": {"cell": {"a": 6.844, "b": 26.759, "c": 3.696}, "sites": [["Co", "2a", 0, 0, 0], ["C", "4g", 0.0601, 0.2003, 0], ["C", "4g", 0.009, 0.8878, 0], ["C", "4g", 0.0801, 0.839, 0], ["C", "4g", 0.282, 0.831, 0], ["C", "4g", 0.3195, 0.9201, 0], ["C", "4g", 0.4013, 0.8727, 0], ["N", "4g", 0.1843, 0.2296, 0], ["N", "4g", 0.1257, 0.9276, 0], ["H", "4g", 0.1461, 0.1048, 0], ["H", "4g", 0.3406, 0.7935, 0], ["H", "4g", 0.4104, 0.9532, 0], ["H", "4g", 0.4415, 0.1314, 0], ["Br", "4g", 0.2597, 0.529, 0]], "relaxed_in": "r²SCAN+rVV10", "starting_structure": "a measured one from the Crystallography Open Database"}, "values": {"magnetic_order": "ferromagnetic", "kind_of_order_is_decided_in_this_method": false, "net_moment_μB_per_formula_unit": 3.0, "magnetisation_T": 0.1, "site_moments_μB": {"Co": 2.51, "Br": 0.1}, "list_of_orders": [{"order": "spins opposed in none of the Co–Co pairs at 3.70 Å, all at 6.93 Å and half at 13.90 Å", "energy_meV_per_magnetic_atom": -0.4}, {"order": "parallel spins", "energy_meV_per_magnetic_atom": 0}, {"order": "spins opposed in none of the Co–Co pairs at 3.70 Å, none at 6.93 Å and half at 13.90 Å", "energy_meV_per_magnetic_atom": 1.2}, {"order": "spins opposed in none of the Co–Co pairs at 3.70 Å, none at 6.93 Å and all at 13.90 Å", "energy_meV_per_magnetic_atom": 1.2}, {"order": "spins opposed in all of the Co–Co pairs at 3.70 Å, all at 6.93 Å and half at 13.90 Å", "energy_meV_per_magnetic_atom": 1.8}]}, "ground_state": {"method": "r²SCAN+rVV10", "program": "dft", "energy_above_hull_meV_per_atom": 286}, "notes_on_the_results": {"notes": ["By their coarse meshes of k-points, the list's energies can be several meV off.", "The crystal's relaxation moved far from the starting structure.", "Its volume ends 6% smaller than in the measured structure from which it began. The calculation leaves out thermal and zero-point expansion.", "An atom of Co has a shortest bond of 2.12 Å, against 2.33 in the starting structure.", "The magnetic order is undecided, since the lowest states are too close to rank with confidence. One of them has opposed spins and no net moment, and the values are for another.", "This is the lowest state found from seven collinear starts. The list's distances and energies, per Co, are from rougher runs with fewer k-points, on the structure to which parallel spins first relaxed. The differences below zero are too small for those runs to tell, and the lowest had no final run. In the rougher runs, an opposed order at +1.2 meV per Co has a gap in r²SCAN+rVV10 that is 0.07 eV narrower than parallel spins'. The list leaves out further states, from +2.0 up."]}}